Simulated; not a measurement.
{"formula": "C17H13NO3", "space_group": "P-1", "property": "relaxed structure and formation energy", "method": {"name": "r²SCAN+rVV10", "program": "dft", "known_error": "On molecular and organic crystals with hydrogen in our tests, none with a Hubbard U, it put 14 formation energies 0.1 eV per atom below their measured enthalpies, and made volumes 5% too small, on average. Its competing phases and elements may have used any of our builds. Put on one zero, their energies agreed within 0.13 meV per atom in nine of ten, but about one magnetic run in fifty ended in another state."}, "notes": ["The hull is built from a list of measured and predicted phases of these elements, in the same method. Most of those were relaxed by a learned potential and then loosely by DFT, which in a few left the potential's cell as it was.", "The formation energy leaves out zero-point energy, which matters with so much hydrogen.", "The cohesive energy is relative to free atoms, and not to free molecules.", "An organic compound can lie far above the hull and still keep, since its bonds change only over high barriers.", "The groups are judged by their atoms' distances, and leave out bonds to metals.", "A label such as C1 counts that element's sites, in the structure's order.", "The formation energy is relative to graphite, H₂ molecules, O₂ molecules and N₂ molecules.", "Our list of phases has no other structure of this formula, so none was compared."], "caution": "Some of these results are doubtful; see the notes after them.", "values": {"formation_energy_eV_per_atom": -0.137, "energy_above_hull_meV_per_atom": 229, "cohesive_energy_eV_per_atom": 5.28, "band_gap_eV": 1.89, "gap_is_direct": false, "least_direct_gap_eV": 1.92, "density_g_per_cm3": 1.45, "volume_Å3_per_atom": 9.38, "magnetic_order": "none", "covalent_groups_of_non_metals_per_formula_unit": {"C17H13NO3": 1}, "dimensions_of_bonding": 0, "is_polar": false, "nearest_neighbours_Å": {"C–H": 1.08, "C–O": 1.2, "C–N": 1.29, "C–C": 1.36}, "neighbours": {"C1, C3, C4, C7, C11, C13, C14, C15, C16 and C17": "1 H at 1.08 Å and 2 C at 1.36 to 1.43 Å (C–C–C 120 to 130°)", "C2": "2 C at 1.36 and 1.47 Å and 1 N at 1.38 Å", "C5": "1 N at 1.29 Å, 1 O at 1.37 Å and 1 C at 1.44 Å", "C6 and C9": "3 C at 1.40 to 1.44 Å", "C8": "2 O at 1.20 and 1.40 Å and 1 C at 1.47 Å", "C10": "3 H at 1.09 Å and 1 O at 1.43 Å", "C12": "1 O at 1.35 Å and 2 C at 1.39 and 1.42 Å", "H1, H2, H3, H4, H5, H6, H7, H8, H9, H10, H11, H12 and H13": "1 C at 1.08 to 1.09 Å", "O1 and O2": "2 C at 1.35 to 1.43 Å (106 to 118° apart)", "O3": "1 C at 1.20 Å", "N": "2 C at 1.29 and 1.38 Å (105° apart)"}, "lowest_mixture_of_other_formulas": [{"formula": "C", "share_of_atoms": 0.471}, {"formula": "NH3·H2O", "space_group": "Pbca", "share_of_atoms": 0.206, "formation_energy_eV_per_atom": -0.675}, {"formula": "H2O", "space_group": "R-3", "share_of_atoms": 0.176, "formation_energy_eV_per_atom": -1.067, "structure_is_from": "the Materials Project"}, {"formula": "CH4", "space_group": "I-43m", "share_of_atoms": 0.147, "formation_energy_eV_per_atom": -0.258, "structure_is_from": "the Materials Project"}], "energy_above_that_mixture_meV_per_atom": 229}, "structure": {"cell": {"a": 8.723, "b": 9.294, "c": 9.726, "alpha": 63.16, "beta": 66.57, "gamma": 72.13}, "sites": [["C", "2i", 0.0046, 0.2694, 0.1647], ["C", "2i", 0.0291, 0.6445, 0.2882], ["C", "2i", 0.0201, 0.1539, 0.1052], ["C", "2i", 0.0657, 0.2607, 0.6245], ["C", "2i", 0.1207, 0.4738, 0.1722], ["C", "2i", 0.1408, 0.3506, 0.1121], ["C", "2i", 0.1709, 0.1185, 0.9931], ["C", "2i", 0.2042, 0.6659, 0.1877], ["C", "2i", 0.2348, 0.2655, 0.5169], ["C", "2i", 0.2676, 0.9345, 0.3947], ["C", "2i", 0.293, 0.3129, 1.0017], ["C", "2i", 0.304, 0.154, 0.4361], ["C", "2i", 0.3071, 0.1973, 0.9423], ["C", "2i", 0.3327, 0.3811, 0.48], ["C", "2i", 0.4617, 0.1655, 0.3183], ["C", "2i", 0.4475, 0.7162, 0.7173], ["C", "2i", 0.4901, 0.39, 0.3646], ["H", "2i", 0.0006, 0.1707, 0.6381], ["H", "2i", 0.085, 0.9101, 0.852], ["H", "2i", 0.1112, 0.7012, 0.7482], ["H", "2i", 0.174, 0.8533, 0.4523], ["H", "2i", 0.1831, 0.0271, 0.9479], ["H", "2i", 0.279, 0.4655, 0.5416], ["H", "2i", 0.2763, 1.0015, 0.2671], ["H", "2i", 0.3278, 0.7054, 0.8126], ["H", "2i", 0.3898, 0.8628, 0.4079], ["H", "2i", 0.4002, 0.372, 0.9642], ["H", "2i", 0.4262, 0.1679, 0.8582], ["H", "2i", 0.4375, 0.5182, 0.6649], ["H", "2i", 0.4875, 0.9147, 0.7479], ["O", "2i", 0.2077, 0.0429, 0.479], ["O", "2i", 0.2567, 0.5524, 0.1146], ["O", "2i", 0.2967, 0.7544, 0.1615], ["N", "2i", 0.0127, 0.4785, 0.7273]], "relaxed_in": "r²SCAN+rVV10", "before_relaxation": {"source": "a measured one from the Crystallography Open Database", "space_group": "P-1", "cell": {"a": 8.807, "b": 9.614, "c": 9.827, "alpha": 66.5, "beta": 67.25, "gamma": 71.73}, "sites": [["C", "2i", 0.0174, 0.27, 0.1565], ["C", "2i", 0.0264, 0.6408, 0.2861], ["C", "2i", 0.0383, 0.1541, 0.0985], ["C", "2i", 0.0675, 0.269, 0.6242], ["C", "2i", 0.1185, 0.4737, 0.167], ["C", "2i", 0.1438, 0.3513, 0.1056], ["C", "2i", 0.1871, 0.1192, 0.9893], ["C", "2i", 0.1946, 0.6638, 0.1821], ["C", "2i", 0.2332, 0.2733, 0.5149], ["C", "2i", 0.2702, 0.9448, 0.3962], ["C", "2i", 0.293, 0.3133, 0.9974], ["C", "2i", 0.3036, 0.164, 0.4347], ["C", "2i", 0.3133, 0.1976, 0.9393], ["C", "2i", 0.3245, 0.3836, 0.48], ["C", "2i", 0.4578, 0.17, 0.3217], ["C", "2i", 0.4582, 0.7168, 0.7108], ["C", "2i", 0.4784, 0.389, 0.3683], ["H", "2i", 0.0177, 0.1918, 0.6343], ["H", "2i", 0.0473, 0.9002, 0.8674], ["H", "2i", 0.0825, 0.7064, 0.7697], ["H", "2i", 0.1925, 0.876, 0.4394], ["H", "2i", 0.2012, 0.0414, 0.9494], ["H", "2i", 0.2808, 0.4555, 0.5332], ["H", "2i", 0.2808, 0.9963, 0.2877], ["H", "2i", 0.3556, 0.7115, 0.7883], ["H", "2i", 0.3776, 0.8869, 0.4081], ["H", "2i", 0.3798, 0.3662, 0.9639], ["H", "2i", 0.4133, 0.173, 0.866], ["H", "2i", 0.4613, 0.5368, 0.6534], ["H", "2i", 0.496, 0.9019, 0.7315], ["O", "2i", 0.2102, 0.0568, 0.4759], ["O", "2i", 0.2483, 0.5528, 0.107], ["O", "2i", 0.2811, 0.7511, 0.155], ["N", "2i", 0.0111, 0.4814, 0.7306]]}}, "measured": ["Measured at an unlisted temperature: a = 8.807 Å, b = 9.614 Å, c = 9.827 Å, α = 66.50°, β = 67.25° and γ = 71.73° (Asiri et al., Acta Crystallographica E, 2009; COD 2221442). The relaxed volume is 7.7% smaller. In the measured cell, the relaxed fractional coordinates put every atom but H within 0.19 Å of its measured place, and every H within 0.34 Å. A measured place of H is often rough, above all where it was found with X-rays, which hardly see H and put it too near the atom that it is bonded to."], "notes_on_the_results": {"notes": ["DFT reaches this structure both by itself and after a learned potential has taken the relaxation's first steps. No distortion of lower symmetry was looked for, except any that an order of spins or orbitals brings, so the crystal may be unstable against one.", "Its volume ends 8% smaller than in the measured structure from which it began. The calculation leaves out thermal and zero-point expansion.", "The strongest bonds, judged by their lengths, form separate C₁₇H₁₃O₃N groups, and the shortest contact between those is H–H at 2.14 Å. Between atoms other than H it is C–O at 3.08 Å.", "No moments survive from a start with parallel spins.", "The band gap is indirect, from a point near k = (0.4, −0.07, 0.15) to the zone-boundary point k = (0, 0.5, 0). The least direct gap lies at the zone-boundary point k = (0, 0.5, 0). Here k is in the reciprocal axes of the conventional cell.", "In our tests on crystals of molecules, so narrow a gap in r²SCAN+rVV10 was typically 25 to 40% narrower than HSE06's, which may itself be too narrow."]}, "run_times": {"relaxation_and_ground_state": ["The learned potential PET-MAD, first guess at the structure, which DFT may not use (68 atoms): 30 s on 4 vCPUs (Intel Xeon).", "r²SCAN+rVV10 single point, 2 runs (68 atoms, spin-polarised): 14 s (12 k-points) and 17 s (3×3×3 k-mesh) on 16 vCPUs (AMD EPYC).", "r²SCAN+rVV10 relaxation, 5 runs (68 atoms): from 9 s (12 k-points, 2 steps) to 43 s (12 k-points, 15 steps) on 16 vCPUs, summing to 1.9 min.", "r²SCAN+rVV10 single point with band energies, 3 runs (68 atoms, 3×3×3 k-mesh): from 12 s (bands at 15 k-points) to 33 s (bands at 97 k-points) on 16 vCPUs, summing to 71 s.", "Together these used 59 vCPU-minutes."]}}